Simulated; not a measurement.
{"formula": "BPBr6", "space_group": "Pnma", "property": "band gap", "method": {"name": "HSE06, without phonons or spin–orbit coupling, but for the values that name the coupling", "program": "dft", "known_error": ""}, "notes": ["Coordinates of k are in the reciprocal axes of the conventional cell."], "structure": {"cell": {"a": 12.113, "b": 11.001, "c": 6.985}, "sites": [["B", "4c", 0.1472, 0.25, 0.0715], ["P", "4c", 0.1025, 0.25, 0.7966], ["Br", "4c", 0.0035, 0.25, 0.2123], ["Br", "4c", 0.2417, 0.25, 0.6017], ["Br", "8d", 0.0045, 0.0906, 0.729], ["Br", "8d", 0.2343, 0.0983, 0.1048]], "relaxed_in": "r²SCAN+rVV10", "starting_structure": "a calculated one from the Materials Project"}, "values": {"band_gap_eV": 3.92, "gap_type": "indirect", "valence_top_at": "zone-boundary point k = (0, 0, 0.5)", "conduction_bottom_at": "Γ", "least_direct_gap_eV": 3.96, "least_direct_gap_at": "Γ", "band_gap_with_spin_orbit_eV": 3.89}, "ground_state": {"method": "r²SCAN+rVV10", "program": "dft", "energy_above_hull_meV_per_atom": 0, "band_gap_eV": 3.09, "magnetic_order": "none"}, "notes_on_the_results": {"notes": ["The gap with spin–orbit coupling is HSE06's, less the 0.03 eV that the coupling takes from the gap in r²SCAN on this structure."]}, "run_times": {"this_property": ["HSE06 single point with band energies (32 atoms, 8 k-points, bands at 4 k-points): 32 s on 32 vCPUs (AMD EPYC).", "r²SCAN single point (32 atoms, 12 k-points): 15 s on 4 vCPUs (AMD EPYC).", "r²SCAN single point (32 atoms, 54 k-points): 14 s on 16 vCPUs (AMD EPYC).", "r²SCAN single point with band energies, 2 runs (32 atoms, 12 k-points): 14 s (bands at 15 k-points) and 25 s (bands at 40 k-points) on 16 vCPUs.", "r²SCAN+SOC single point with band energies (32 atoms, 12 k-points, with a search for the band edges over many further k-points): 29 s on 16 vCPUs (AMD EPYC).", "Together these used 40 vCPU-minutes.", "Of these, the runs added for a study of the band edges with spin–orbit coupling (methods run: r²SCAN, r²SCAN+SOC) used 23 vCPU-minutes.", "A calculation may also rest on runs that weren't added for it."]}}